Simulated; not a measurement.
{"formula": "SrSi2O5", "space_group": "Cmce", "property": "core-level binding energy in X-ray photoemission", "of": {"line": "Sr 3d5/2"}, "method": {"name": "HSE06 without the valence electrons' spin–orbit coupling, with a core electron taken out of one atom in a supercell of 96 atoms, and the valence electrons relaxed (ΔSCF)", "program": "dft", "known_error": "In our tests without moments, this calculation in HSE06 put 15 measured lines of elements past Ti too low by 0.4 to 2.8 eV, so only differences between one element's crystals should be set against measurements."}, "notes": ["The hole leaves the supercell charged. The DFT code adds 0.59 eV for its periodic images, with the electrons' permittivity of 3.1 to 3.3 that it gives in r²SCAN.", "Counted from the valence band's top, an energy tells as much of that top as of the atom's charge, and a spectrum that is counted from the Fermi level would lie higher.", "The energies are the calculation's own, with no measured line to set their scale. In the supercell, the DFT code's search for a lower state of the electrons was off. Satellites, vibrations and surfaces are left out.", "The remaining notes are on the crystal's structure and ground state.", "The gap in r²SCAN is typically 20 to 30% too narrow, by our tests."], "caution": "The crystal's structure or ground state is in some doubt; see the notes after the results.", "values": {"binding_energy_from_the_valence_band_top_eV": 130.08, "counted_from": "the valence band's top"}, "structure": {"cell": {"a": 5.242, "b": 9.29, "c": 13.467}, "sites": [["Sr", "8f", 0, 0.1591, 0.0836], ["Si", "8f", 0, 0.008, 0.6381], ["Si", "8f", 0, 0.1764, 0.8172], ["O", "8e", 0.25, 0.2515, 0.25], ["O", "8f", 0, 0.0144, 0.7569], ["O", "8f", 0, 0.1626, 0.3977], ["O", "16g", 0.2455, 0.0924, 0.9066]], "relaxed_in": "r²SCAN", "starting_structure": "a measured one from the Crystallography Open Database"}, "ground_state": {"method": "r²SCAN", "program": "dft", "energy_above_hull_meV_per_atom": 117, "magnetic_order": "none"}, "notes_on_the_results": {"notes": ["The same calculation in plain r²SCAN gives 132.24 eV. Part of that difference is the core's own, and alike in all of the element's crystals.", "The remaining notes are on the crystal's structure and ground state.", "Learned potentials relaxed some other structures of this formula and put them higher, and DFT didn't calculate them, so one may still be lower."]}, "run_times": {"this_property": ["HSE06 single point (32 atoms, 12 k-points): 17 s on 16 vCPUs (AMD EPYC).", "r²SCAN DFPT permittivity and Born charges with their ground state (32 atoms, 30 k-points, further k-points of its own for the field's response): 21 s on 16 vCPUs (AMD EPYC).", "pydefect, image-charge correction: 2 s on 4 vCPUs (AMD EPYC).", "HSE06 ΔSCF core-level binding energy from a ground state and a spin-polarised core-hole run (96 atoms, 4 k-points): 28 min on 16 vCPUs (AMD EPYC).", "r²SCAN single point (32 atoms, 12 k-points): 9 s on 4 vCPUs (AMD EPYC).", "r²SCAN ΔSCF core-level binding energy from a ground state and a spin-polarised core-hole run (96 atoms, 4 k-points): 59 s on 16 vCPUs (AMD EPYC).", "Together these used 8.0 vCPU-hours."]}}